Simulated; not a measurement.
{"formula": "CsHgAl2I8", "space_group": "P-3", "property": "relaxed structure and formation energy", "method": {"name": "r²SCAN+rVV10", "program": "our DFT code"}, "notes": ["A learned potential took the relaxation's first steps, and DFT finished it. No distortion of lower symmetry was looked for, except any that an order of spins or orbitals brings, so the crystal may be unstable against one.", "The values with spin–orbit coupling rest on a further run, with no atom moved and the spins started along c. All the others leave it out. In our tests on six compounds, our DFT code and VASP differed by 0.01 eV per atom on average in the coupling's effect on the formation energy.", "The hull is built from a list of measured and predicted phases of these elements, in the same method. Most of those were relaxed by a learned potential and then loosely by DFT, which in a few left the potential's cell as it was.", "A label such as I1 counts that element's sites, in the structure's order.", "The formation energy is relative to bcc Cs, solid Hg, fcc Al and solid I₂.", "Our list of phases has no other structure of this formula, so none was compared.", "Its gap is called direct or indirect in the zone of the magnetic cell, which is twice as large as the crystal's primitive cell and folds its bands.", "r²SCAN+rVV10 can choose the wrong magnetic order, or give one to a crystal that really has none."], "caution": "Some of these results are doubtful; see the notes after them.", "structure": {"cell": {"a": 7.37, "c": 10.712}, "sites": [["Cs", "1a", 0, 0, 0], ["Hg", "1b", 0, 0, 0.5], ["Al", "2d", "1/3", "2/3", 0.2412], ["I", "2d", "1/3", "2/3", 0.0041], ["I", "6g", -0.0038, 0.3471, 0.3164]], "relaxed_in": "r²SCAN+rVV10", "before_relaxation": {"source": "a calculated one from the Alexandria database", "space_group": "P-3", "cell": {"a": 7.653, "c": 11.227}, "sites": [["Cs", "1a", 0, 0, 0], ["Hg", "1b", 0, 0, 0.5], ["Al", "2d", "1/3", "2/3", 0.2394], ["I", "2d", "1/3", "2/3", 0.0113], ["I", "6g", 0.0134, 0.3478, 0.3114]]}}, "values": {"formation_energy_eV_per_atom": -0.831, "energy_above_hull_meV_per_atom": 64, "cohesive_energy_eV_per_atom": 2.55, "band_gap_eV": 0.29, "gap_is_direct": false, "least_direct_gap_eV": 0.43, "density_g_per_cm3": 4.62, "volume_Å3_per_atom": 41.99, "magnetic_order": "antiferromagnetic", "kind_of_order_is_decided_in_this_method": true, "net_moment_μB_per_formula_unit": 0.0, "formation_energy_with_spin_orbit_eV_per_atom": -0.812, "band_gap_with_spin_orbit_eV": 0.26, "dimensions_of_bonding": 3, "is_polar": false, "nearest_neighbours_Å": {"Al–I": 2.54, "Hg–I": 3.24, "Cs–I": 4.25}, "neighbours": {"Cs": "12 I (6 at 4.25 and 6 at 4.26 Å) [CsI₁₂ cuboctahedron]", "Hg": "6 I at 3.24 Å [HgI₆ octahedron, angles 87 to 93°]", "Al": "4 I (1 at 2.54 and 3 at 2.55 Å) [AlI₄ tetrahedron]", "I1": "1 Al at 2.54 Å and 3 Cs at 4.26 Å", "I2": "1 Al at 2.55 Å, 1 Hg at 3.24 Å (Al–I–Hg 122°) and 1 Cs at 4.25 Å"}, "lowest_mixture_of_other_formulas": [{"formula": "CsAlI4", "space_group": "P2_1/c", "share_of_atoms": 0.5, "formation_energy_eV_per_atom": -1.183, "structure_is_by_analogy": true}, {"formula": "HgAlI4", "space_group": "P-1", "share_of_atoms": 0.5, "formation_energy_eV_per_atom": -0.608, "structure_is_from": "OQMD"}], "energy_above_that_mixture_meV_per_atom": 64}, "notes_on_the_results": {"notes": ["Through its 6 I, Hg shares corners with 6 Al. Through its 4 I, Al shares corners with 3 Hg. That count leaves out Cs.", "Spin–orbit coupling changes the gap by at most a third, and on average narrows the direct gaps by under a third of the least one, so the bands are taken not to be inverted by it. Its band edges weren't searched for again with spin–orbit coupling, so its gap with that may be too wide.", "In r²SCAN+rVV10, a gap as narrow as this crystal's is often half the real one, or less."], "on_the_method": {"known_error": "On compounds with a large volume per atom in our tests, it missed measured formation enthalpies by 0.06 eV per atom and volumes by 1.7% on average. Its competing phases and elements may have used any of our builds. Put on one zero, their energies agreed within 0.13 meV per atom in nine of ten, but about one magnetic run in fifty ended in another state."}}, "run_times": {"relaxation_and_ground_state": ["The learned potential PET-MAD, first guess at the structure, which DFT may not use (12 atoms): 10 s on 4 vCPUs (AMD EPYC).", "Our DFT code, r²SCAN+rVV10 single point, 2 runs (12 atoms): 11 s (48 k-points, light settings) and 25 s (18 k-points, spin-polarised) on 4 vCPUs (Intel Xeon).", "Our DFT code, r²SCAN+rVV10 single point, 5 runs (spin-polarised, light settings): from 5 s (12 atoms, 48 k-points) to 33 s (24 atoms, 32 k-points) on 16 vCPUs (Intel Xeon), summing to 1.7 min.", "Our DFT code, r²SCAN+rVV10 relaxation, 3 runs (spin-polarised): from 33 s (12 atoms, 192 k-points, 2 steps) to 77 s (24 atoms, 96 k-points, 2 steps) on 16 vCPUs (Intel Xeon), summing to 2.5 min.", "Our DFT code, r²SCAN+rVV10 single point with band energies, 4 runs (24 atoms, spin-polarised): from 34 s (12 k-points, bands at 11 k-points) to 2.5 min (96 k-points, bands at 59 k-points) on 16 vCPUs (Intel Xeon), summing to 6.5 min.", "Our DFT code, r²SCAN+rVV10+SOC single point with band energies (24 atoms, 12 k-points, bands at 11 k-points): 70 s on 16 vCPUs (Intel Xeon).", "Together these used 3.2 vCPU-hours."]}}